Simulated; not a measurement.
{"property": "hyperfine couplings of a paramagnetic defect, as ESR and ENDOR would see them", "host": "Hf₀.₅Zr₀.₅O₂ in hafnia's polar orthorhombic form, with Hf and Zr in alternate (001) planes", "formula": "HfZrO4", "defect": "C on a site of O next to Mg on a site of Hf", "symbol": "C_O–Mg_Hf", "charge": -1, "spin_S": "1/2", "lies_on": "site 2 of O's 4 kinds (2 Hf and 1 Zr at a mean 2.11 Å in the crystal)", "method": "Every coupling is calculated by DFT, and not measured, in the plane-wave PAW program VASP 6.6.1 (a patched build), with the tensors as in Szász, Hornos, Marsman and Gali (Phys. Rev. B 88, 075202). Each is under its method's name: the screened hybrid HSE06; DD-PBE0, an unscreened hybrid with a share of 1/ε∞ = 0.205 of exact exchange (with ε∞ from r²SCAN in our DFT code); the meta-GGA r²SCAN; or the GGA PBEsol. With less exact exchange a trapped carrier tends to spread further. The cell has 144 sites, on r²SCAN's lattice from our DFT code, with the Γ point alone, a cutoff of 405 eV and the PAW files C, Hf_sv, Mg_pv, O and Zr_sv_GW. The starting structure and the spin came from an earlier search over sites, shapes and spins, in r²SCAN and HSE06 in our DFT code. HSE06 relaxed it at that spin, aiming at forces under 0.05 eV/Å. Each method was then made self-consistent at that one structure and spin, from HSE06's orbitals. The contact term includes VASP's perturbative term for the core's polarisation at C and O, which VASP finds with a GGA's potential in every method. It leaves out the frozen core's polarisation at Hf, Mg and Zr. No quadrupole coupling is given for Hf, as the field gradient there depends too much on the PAW file or on spin–orbit coupling. The calculation is scalar-relativistic, with no spin–orbit coupling, and so has no g shift and no orbital term. It has no vibrations either. Nuclear spins, moments and abundances are from EasySpin's table, after Stone (IAEA INDC(NDS)-0658 and 0650).", "lab_check": "For nuclei other than transition-metal guests' own, the method passed its check against 73 measured couplings of 45 centres: HSE06's median error in a coupling's size was 7%, with 65 within 30%. DD-PBE0's was 7%, r²SCAN's 10% and PBEsol's 19%. HSE06's median error in 16 measured quadrupole couplings' sizes was 8%, and 58 of 71 centres had the point group of their source's model. Signs weren't checked, and many of the measured values were read from abstracts or from others' tables. Another 8 measured centres have no finished calculation.", "known_error": "In tests in HSE06 on a few centres, the largest coupling of the atom with the most spin changed by up to 7% in a cell twice as large (5 centres, in SiC, AlN, Si₃N₄ and HfO₂), by up to 3% with a higher cutoff and finer grids (9 centres), and by under 1% when relaxed further (10). In the first two of those tests, weaker couplings changed by up to 11% and 6%. All of those were at the Γ point. For five more centres in smaller cells of InGaZnO₄, In₂O₃ and ZnO, three of them at a mean-value point, the higher cutoff and finer grids changed none by over 4%. In narrower gaps the spin reaches further, and the errors are larger: for Se⁺ in Si, in PBEsol, 512 sites on a mesh changed the nearest Si's coupling by about 20%, and a weaker one by over a factor of two. Each PAW file was tested on a few small radicals or free ions, against all-electron X2C in PySCF in the same functional, with the coupling's operator by our own code. Each isotope below has VASP's error in a for the worst test with s-like spin, and for the worst with pure p or d spin, whose a comes from polarisation alone, where there was such a test. Those errors are percentages of the all-electron HSE06 value, and a positive one lies on the side away from zero. With p or d spin, much of r²SCAN's and PBEsol's difference from HSE06 in a is this error in the core's treatment, so b and the atoms' spins compare the functionals more fairly. The field gradients weren't tested in that way. Quadrupole couplings of B, Zn, Ga, Ge and In may be somewhat off. Searching 61 defects again, with three times the random moves, found a lower state at 7 of their 183 stable charges (4%).", "definitions": "Couplings are for H = S·A·I, with the state's whole spin S, and include the sign of the isotope's magnetic moment. The isotropic part a is the contact term. The axial part b is half of the dipolar principal value of largest size, so an axial tensor has a + 2b along its axis and a − b across it. At g = 2, 28.0 MHz splits a line by 1 mT. Vzz is the electric field gradient's principal value of largest size, and η is |Vxx − Vyy|/|Vzz|. In the methods other than HSE06, b and Vzz are from the principal values whose axes lie nearest to HSE06's. An atom's spin is the net spin, in electrons, of all the space that is nearer to it than to any other atom, so a vacancy's is shared among its neighbours. The parts by angular momentum are those within its PAW sphere, which misses much of a diffuse orbital and can take in some of a neighbour's. Places are in Å from the defect's middle. They and the axes are in the Cartesian frame of the primitive cell below. A small v is a vacancy.", "notes": ["A small a of Zr is rough, and wasn't used in finding the point group. The couplings were calculated with VASP's fine grid doubled. "], "structure_in_HSE06": {"in_words": "One C lies 0.66 Å from a 3-fold site of O, with 1 O at 1.40 Å, 1 Hf at 2.21 Å, 2 Zr at 2.31 to 2.54 Å and 1 Mg at 2.33 Å. One Mg lies 0.34 Å from a 7-fold site of Hf, with 6 O at 1.96 to 2.44 Å and 1 C at 2.33 Å. Those two atoms are 2.33 Å apart. Of the host's other atoms, these have drawn apart: O–Hf from 2.14 to 3.01 Å.", "atoms_as_element_x_y_z_spin": ["C 0.61 0.80 -0.58 0.61", "Mg -0.61 -0.80 0.58 0.02", "O -0.78 0.89 -0.48 0.12", "O -2.05 -1.62 1.63 0.00", "O 0.66 -2.01 1.66 0.00", "O 0.47 -1.92 -0.93 0.04", "O -0.10 0.38 2.34 0.00", "Hf 2.06 2.18 0.37 0.05", "Zr 1.59 -0.51 -2.21 0.04", "O -2.28 -1.66 -0.99 0.00", "O 0.41 3.28 -0.95 0.04", "Zr -0.80 2.09 -2.25 0.02", "O -0.07 0.45 -3.17 0.00"]}, "spin_on_all_atoms_by_element": {"HSE06": {"C": 0.61, "Hf": 0.06, "Mg": 0.02, "O": 0.25, "Zr": 0.07}, "DD-PBE0": {"C": 0.61, "Hf": 0.06, "Mg": 0.01, "O": 0.25, "Zr": 0.07}, "r²SCAN": {"C": 0.61, "Hf": 0.06, "Mg": 0.01, "O": 0.25, "Zr": 0.07}, "PBEsol": {"C": 0.56, "Hf": 0.07, "Mg": 0.01, "O": 0.28, "Zr": 0.08}}, "isotopes": {"¹³C": {"I": "1/2", "γ/2π_MHz/T": 10.708, "natural_abundance_percent": 1.07, "tests_on_radicals": {"with s-like spin": {"all_electron_a_in_HSE06_MHz": 288, "VASP's_error_percent": {"HSE06": 1, "r²SCAN": 9, "PBEsol": 5}}, "with pure p spin": {"all_electron_a_in_HSE06_MHz": 83.2, "VASP's_error_percent": {"HSE06": 5, "r²SCAN": 40, "PBEsol": 19}}, "VASP's_error_in_b_in_HSE06_percent": 3}}, "²⁵Mg": {"I": "5/2", "γ/2π_MHz/T": -2.608, "Q_barn": 0.199, "natural_abundance_percent": 10.0, "tests_on_radicals": {"with s-like spin": {"all_electron_a_in_HSE06_MHz": -177, "VASP's_error_percent": {"HSE06": 0, "r²SCAN": -6, "PBEsol": 0}}, "VASP's_error_in_b_in_HSE06_percent": 1}}, "¹⁷⁷Hf": {"I": "7/2", "γ/2π_MHz/T": 1.728, "Q_barn": 3.37, "natural_abundance_percent": 18.6, "tests_on_radicals": {"with pure d spin": "none", "with s-like spin": {"all_electron_a_in_HSE06_MHz": 511, "VASP's_error_percent": {"HSE06": 10, "r²SCAN": 10, "PBEsol": 12}}, "VASP's_error_in_b_in_HSE06_percent": -7}}, "¹⁷O": {"I": "5/2", "γ/2π_MHz/T": -5.774, "Q_barn": -0.0256, "natural_abundance_percent": 0.038, "tests_on_radicals": {"with s-like spin": {"all_electron_a_in_HSE06_MHz": -275, "VASP's_error_percent": {"HSE06": 3, "r²SCAN": 15, "PBEsol": 6}}, "with pure p spin": {"all_electron_a_in_HSE06_MHz": -58.8, "VASP's_error_percent": {"HSE06": 5, "r²SCAN": 69, "PBEsol": 19}}, "VASP's_error_in_b_in_HSE06_percent": 2}}, "⁹¹Zr": {"I": "5/2", "γ/2π_MHz/T": -3.975, "Q_barn": -0.176, "natural_abundance_percent": 11.22, "tests_on_radicals": {"with pure d spin": {"all_electron_a_in_HSE06_MHz": 241, "VASP's_error_percent": {"HSE06": 16, "r²SCAN": 58}}, "with s-like spin": {"all_electron_a_in_HSE06_MHz": -255, "VASP's_error_percent": {"HSE06": -12, "r²SCAN": -9, "PBEsol": -10}}, "VASP's_error_in_b_in_HSE06_percent": 0}}}, "about_the_shells": "No symmetry was imposed on the runs. The approximate point group has those of the crystal's operations that keep the nearby atoms within 0.07 Å (0.2 Å in a flexible network, if its bonds match), and the main spins and their couplings within 15%, in HSE06 or on a mesh if one was run. Spins and tensors are averaged over it, since the supercell and its k-point often have less symmetry than the defect. Where they split like nuclei by more than that, the group found is too low. A shell is the nuclei of one element that lie about as far from the defect's middle and whose principal values match within about 5% of the largest, by symmetry or by chance. Its values are their mean, and its place, neighbours and axis are those of one of them. Only the defect's own atoms, those with the most spin and the most strongly coupled are given, and none that lies nearly as close to the defect's image in the next cell. The values are for one frozen structure, whose spin can be gathered on fewer atoms than ESR finds. A real centre that hops or tunnels between like distortions shows their average, and one on another of the host's sites may differ.", "approximate_point_group": "C1", "shells": [{"nucleus": "¹³C", "count": 1, "role": "the defect's own and the one with the most spin in HSE06", "place_Å": "0.61 0.80 -0.58", "neighbours": "1 O at 1.40 Å, 1 Hf at 2.21 Å, 2 Zr at 2.31 to 2.54 Å and 1 Mg at 2.33 Å", "spin_on_each_atom": {"HSE06": 0.614, "DD-PBE0": 0.607, "r²SCAN": 0.611, "PBEsol": 0.559}, "spin_in_its_sphere_in_HSE06": {"s": 0.018, "p": 0.314}, "isotropic_a_MHz": {"HSE06": 48.9, "DD-PBE0": 45.7, "r²SCAN": 103, "PBEsol": 37.6}, "core's_part_of_a_in_HSE06_MHz": -67.1, "axial_b_MHz": {"HSE06": 58.3, "DD-PBE0": 57.9, "r²SCAN": 60.9, "PBEsol": 52.5}, "principal_values_in_HSE06_MHz": [166, -12.7, -6.2], "axis_of_b_in_HSE06": "0.08 1.00 -0.05"}, {"nucleus": "²⁵Mg", "count": 1, "role": "the defect's own", "place_Å": "-0.61 -0.80 0.58", "from_the_nearest_atom_with_the_most_spin_Å": 2.33, "neighbours": "6 O at 1.96 to 2.44 Å and 1 C at 2.33 Å", "spin_on_each_atom": {"HSE06": 0.016, "DD-PBE0": 0.015, "r²SCAN": 0.014, "PBEsol": 0.013}, "spin_in_its_sphere_in_HSE06": {"s": -0.001, "p": 0.001, "d": 0.002}, "isotropic_a_MHz": {"HSE06": 2.53, "DD-PBE0": 2.4, "r²SCAN": 2.29, "PBEsol": 1.47}, "axial_b_MHz": {"HSE06": -0.48, "DD-PBE0": -0.46, "r²SCAN": -0.46, "PBEsol": -0.36}, "principal_values_in_HSE06_MHz": [3.15, 2.86, 1.57], "axis_of_b_in_HSE06": "0.94 0.29 -0.17", "quadrupole_coupling_eQVzz/h_MHz": {"HSE06": -8.7, "DD-PBE0": -8.59, "r²SCAN": -8.89, "PBEsol": -7.97}, "η_in_HSE06": 0.85}, {"nucleus": "¹⁷⁷Hf", "count": 1, "place_Å": "2.06 2.18 0.37", "from_the_nearest_atom_with_the_most_spin_Å": 2.21, "neighbours": "6 O at 2.10 to 2.38 Å and 1 C at 2.21 Å", "spin_on_each_atom": {"HSE06": 0.05, "DD-PBE0": 0.051, "r²SCAN": 0.051, "PBEsol": 0.058}, "spin_in_its_sphere_in_HSE06": {"s": 0.003, "p": 0.004, "d": 0.04}, "isotropic_a_MHz": {"HSE06": 98.3, "DD-PBE0": 102, "r²SCAN": 101, "PBEsol": 116}, "axial_b_MHz": {"HSE06": 8.13, "DD-PBE0": 8.35, "r²SCAN": 8.26, "PBEsol": 9.33}, "principal_values_in_HSE06_MHz": [115, 91.6, 88.8], "axis_of_b_in_HSE06": "0.65 0.47 0.60"}, {"nucleus": "¹⁷O", "count": 1, "place_Å": "-0.78 0.89 -0.48", "from_the_nearest_atom_with_the_most_spin_Å": 1.4, "neighbours": "1 C at 1.40 Å, 1 Mg at 2.01 Å and 1 Zr at 2.14 Å", "spin_on_each_atom": {"HSE06": 0.118, "DD-PBE0": 0.119, "r²SCAN": 0.118, "PBEsol": 0.132}, "spin_in_its_sphere_in_HSE06": {"s": 0.002, "p": 0.088}, "isotropic_a_MHz": {"HSE06": -15.3, "DD-PBE0": -14.0, "r²SCAN": -25.8, "PBEsol": -7.2}, "core's_part_of_a_in_HSE06_MHz": 16.2, "axial_b_MHz": {"HSE06": -20.5, "DD-PBE0": -20.7, "r²SCAN": -19.5, "PBEsol": -21.5}, "principal_values_in_HSE06_MHz": [-56.3, 6.38, 4.11], "axis_of_b_in_HSE06": "0.10 0.99 0.08", "quadrupole_coupling_eQVzz/h_MHz": {"HSE06": -7.56, "DD-PBE0": -7.49, "r²SCAN": -7.54, "PBEsol": -6.85}, "η_in_HSE06": 0.64}, {"nucleus": "⁹¹Zr", "count": 1, "place_Å": "1.59 -0.51 -2.21", "from_the_nearest_atom_with_the_most_spin_Å": 2.31, "neighbours": "6 O at 2.06 to 2.44 Å and 1 C at 2.31 Å", "spin_on_each_atom": {"HSE06": 0.039, "DD-PBE0": 0.041, "r²SCAN": 0.041, "PBEsol": 0.053}, "spin_in_its_sphere_in_HSE06": {"s": 0.008, "p": 0.002, "d": 0.022, "f": 0.001}, "isotropic_a_MHz": {"HSE06": -45.8, "DD-PBE0": -47.6, "r²SCAN": -44.3, "PBEsol": -58.5}, "axial_b_MHz": {"HSE06": -4.3, "DD-PBE0": -4.46, "r²SCAN": -4.45, "PBEsol": -5.42}, "principal_values_in_HSE06_MHz": [-54.4, -42.6, -40.3], "axis_of_b_in_HSE06": "-0.49 0.43 0.76", "quadrupole_coupling_eQVzz/h_MHz": {"HSE06": 34.8, "DD-PBE0": 34.7, "r²SCAN": 35.2, "PBEsol": 34.4}, "η_in_HSE06": 0.75}, {"nucleus": "¹⁷O", "count": 1, "place_Å": "0.41 3.28 -0.95", "from_the_nearest_atom_with_the_most_spin_Å": 2.51, "neighbours": "2 Hf at 2.06 to 2.38 Å and 2 Zr at 2.14 to 2.18 Å", "spin_on_each_atom": {"HSE06": 0.043, "DD-PBE0": 0.043, "r²SCAN": 0.042, "PBEsol": 0.041}, "spin_in_its_sphere_in_HSE06": {"s": 0.003, "p": 0.025}, "isotropic_a_MHz": {"HSE06": -28.3, "DD-PBE0": -27.4, "r²SCAN": -30.0, "PBEsol": -22.5}, "core's_part_of_a_in_HSE06_MHz": 3.97, "axial_b_MHz": {"HSE06": -5.66, "DD-PBE0": -5.61, "r²SCAN": -5.68, "PBEsol": -5.23}, "principal_values_in_HSE06_MHz": [-39.6, -22.8, -22.5], "axis_of_b_in_HSE06": "-0.34 0.94 0.03", "quadrupole_coupling_eQVzz/h_MHz": {"HSE06": -1.19, "DD-PBE0": -1.2, "r²SCAN": -1.24, "PBEsol": -1.25}, "η_in_HSE06": 0.35}, {"nucleus": "¹⁷O", "count": 1, "place_Å": "0.47 -1.92 -0.93", "from_the_nearest_atom_with_the_most_spin_Å": 2.75, "neighbours": "2 Zr at 2.10 to 2.21 Å, 1 Mg at 2.17 Å and 1 Hf at 2.18 Å", "spin_on_each_atom": {"HSE06": 0.042, "DD-PBE0": 0.042, "r²SCAN": 0.043, "PBEsol": 0.045}, "spin_in_its_sphere_in_HSE06": {"s": 0.003, "p": 0.027}, "isotropic_a_MHz": {"HSE06": -21.0, "DD-PBE0": -20.4, "r²SCAN": -23.2, "PBEsol": -17.5}, "core's_part_of_a_in_HSE06_MHz": 4.41, "axial_b_MHz": {"HSE06": -5.84, "DD-PBE0": -5.88, "r²SCAN": -6.19, "PBEsol": -6.11}, "principal_values_in_HSE06_MHz": [-32.7, -15.2, -15.1], "axis_of_b_in_HSE06": "0.06 0.94 0.35", "quadrupole_coupling_eQVzz/h_MHz": {"HSE06": 1.43, "DD-PBE0": 1.42, "r²SCAN": 1.42, "PBEsol": 1.36}, "η_in_HSE06": 0.7}, {"nucleus": "⁹¹Zr", "count": 1, "place_Å": "-0.80 2.09 -2.25", "from_the_nearest_atom_with_the_most_spin_Å": 2.54, "neighbours": "7 O at 2.02 to 2.28 Å and 1 C at 2.54 Å", "spin_on_each_atom": {"HSE06": 0.02, "DD-PBE0": 0.02, "r²SCAN": 0.018, "PBEsol": 0.017}, "spin_in_its_sphere_in_HSE06": {"d": 0.013}, "isotropic_a_MHz": {"HSE06": 8.26, "DD-PBE0": 8.86, "r²SCAN": 8.18, "PBEsol": 5.9}, "axial_b_MHz": {"HSE06": -1.42, "DD-PBE0": -1.36, "r²SCAN": -1.19, "PBEsol": -1.07}, "principal_values_in_HSE06_MHz": [10.5, 8.85, 5.42], "axis_of_b_in_HSE06": "0.87 -0.24 -0.43", "quadrupole_coupling_eQVzz/h_MHz": {"HSE06": 23.0, "DD-PBE0": 22.9, "r²SCAN": 22.3, "PBEsol": 22.1}, "η_in_HSE06": 0.56}], "agreement_between_methods": {"about": "Each is against HSE06. The overlap is 1 − Σ|s − s′|/Σ(|s| + |s′|) over all atoms, and is 1 where their spins are the same. The counts and the mean are over the shells above that have a principal value of 5 MHz or more in HSE06, and the mean is of the changes' sizes, in the principal value whose axis lies nearest to that of HSE06's largest. DD-PBE0 has nearly HSE06's share of exact exchange in this host, so their agreement is little test.", "DD-PBE0": {"overlap_of_the_atoms'_spins": 0.99, "shells_with_the_same_sign_of_a": "7 of 7", "same_strongest_shell": true, "mean_change_in_the_largest_principal_value_percent": 3}, "r²SCAN": {"overlap_of_the_atoms'_spins": 0.99, "shells_with_the_same_sign_of_a": "7 of 7", "same_strongest_shell": true, "mean_change_in_the_largest_principal_value_percent": 10}, "PBEsol": {"overlap_of_the_atoms'_spins": 0.93, "shells_with_the_same_sign_of_a": "7 of 7", "same_strongest_shell": true, "mean_change_in_the_largest_principal_value_percent": 17}}, "host_crystal": {"space_group": "Pc", "primitive_cell_Å": ["0.0000 5.0511 0.0000", "-0.0077 0.0000 5.0781", "5.2654 0.0000 -0.0080"], "supercell_matrix": [[-2, 1, -1], [1, -2, -1], [-1, -2, 1]], "nearest_image_Å": 12.5}, "run_times": ["a rough start in PBEsol or PBEsol+U, an HSE06 relaxation, and the couplings in HSE06 and then in the three other methods, in VASP (144 atoms): 9,462 s on 16 vCPUs (AMD EPYC)."]}